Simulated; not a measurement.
{"formula": "KLi4NbO5", "space_group": "P-1", "property": "point defect", "of": {"defect": "Li on K's site"}, "method": {"name": "HSE06 supercell at one k-point, with the atoms held where r²SCAN left them after a search in PBEsol, and corrected for its size", "program": "VASP 6.6.1, with our DFT code for the band gap and the permittivities, and pydefect 0.10.1 for the correction"}, "notes": ["Charges from +2 to −2 were calculated, in a supercell of 88 atoms whose images lie 10.3 Å apart. There, at one mean-value k-point, away from Γ, VASP relaxed 16 defect structures with PBEsol, and then, with r²SCAN, the best at each charge that the defect held. A relaxation stops, often at its first step in the second functional, once it is predicted to gain under 4 meV more in the first or 8 meV in the second, and that gain is counted. One that runs out of steps may have up to 50 meV left. The size correction (after Kumagai and Oba) uses a static permittivity of 9.7 to 13.5 by axis.", "An electron that might trap itself beside it wasn't sought.", "The remaining notes are on the crystal's structure and ground state.", "In a wide-gap oxide of Ti, V, Nb, Ta, Mo or W, the gap in r²SCAN is typically 0 to 15% below the measured edge of absorption, by our tests."], "caution": "Some of these results are doubtful; see the notes after them.", "structure": {"cell": {"a": 5.774, "b": 5.886, "c": 8.212, "alpha": 88.22, "beta": 79.08, "gamma": 60.74}, "sites": [["K", "2i", 0.1139, 0.237, 0.0829], ["Li", "2i", 0.0952, 0.6107, 0.4159], ["Li", "2i", 0.1603, -0.0018, 0.3788], ["Li", "2i", 0.3859, 0.6637, 0.1142], ["Li", "2i", 0.4079, 0.3956, 0.602], ["Nb", "2i", 0.3558, 0.9396, 0.6988], ["O", "2i", 0.0221, 0.8158, 0.2257], ["O", "2i", 0.2408, 0.7562, 0.553], ["O", "2i", 0.2799, 0.2351, 0.4659], ["O", "2i", 0.424, 0.7125, 0.869], ["O", "2i", 0.474, 0.1649, 0.7785]], "relaxed_in": "r²SCAN", "starting_structure": "a calculated one from the Materials Project"}, "values": {"stable_charges": null, "transition_levels": null}, "ground_state": {"method": "r²SCAN", "program": "our DFT code", "energy_above_hull_meV_per_atom": 0, "magnetic_order": "none"}, "notes_on_the_results": {"notes": ["VASP then ran HSE06 on four of the defect's structures and on the perfect cell, with the atoms held. Those are the states that were stable in r²SCAN or might become so, and the hybrid hasn't tested any other charge. The valence-band top is the perfect cell's highest level, moved by r²SCAN's step from its k-point to the true top, and the gap of 5.6 eV is HSE06's by our DFT code.", "Its levels in HSE06 aren't settled, since the study in r²SCAN, with self-interaction taken out, traps a hole on it, and the hybrid binds it less than that study does, and by under 0.6 eV if at all, on a structure from that study.", "Counting from the valence-band top, the study from r²SCAN's energies, in the same gap, has (+1/0) at 0.79 eV; (0/−1) at 4.91 eV. That study's energy at a charge of +1 isn't plain r²SCAN's, whose self-interaction tends to spread a carrier. The trapped hole's energy is taken from its orbital, as calculated in the same structure without that carrier. Not all of that study's levels are settled.", "These further numbers aren't settled. By HSE06's own states, at +2, +1, 0 and −1, the metastable (+1/0) lies 0.29 eV above the valence-band top, (+2/0) lies 0.36 eV above the valence-band top and (0/−1) lies 0.78 eV below the conduction-band bottom."], "on_the_method": {"known_error": "This sort of defect wasn't checked systematically, but donors' levels deeper than 0.1 eV were 0.3 eV from measured ones on average, and anion vacancies' 0.5 eV."}}, "run_times": {"this_property": ["Our DFT code, r²SCAN single point (22 atoms, 48 k-points): 10 s on 4 vCPUs (AMD EPYC).", "Our DFT code, HSE06 single point with band energies (22 atoms, 24 k-points, bands at 5 k-points): 2.1 min on 16 vCPUs (AMD EPYC).", "Our DFT code, r²SCAN single point with band energies (22 atoms, 75 k-points, bands at 4 k-points): 7 s on 16 vCPUs (AMD EPYC).", "Our DFT code, r²SCAN DFPT Γ-point phonons, permittivity and Born charges with their ground state (22 atoms, 48 k-points, further k-points of its own for the field's response): 42 s on 16 vCPUs (AMD EPYC).", "pydefect, finite-size charge corrections, 26 runs: 2 to 7 s each on 4 vCPUs, summing to 72 s.", "Its runs, timed or not, include those on the perfect crystal, and the semilocal search for the defect's structures."]}}